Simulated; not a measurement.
{"formula": "NiPd2Zn9", "space_group": "P-1", "property": "orbital make-up of the electronic states", "method": {"name": "r²SCAN, with Löwdin's projections of the states", "program": "our DFT code", "known_error": "In our tests on 61 crystals, our DFT code and VASP agreed within 0.05 eV on a centre and 1 point on a share nine times in ten, but another choice of orbitals often changes a share by 10 to 60% of itself, and typically moves a centre by 0.1 eV, or by 0.3 for an early metal's d and 0.7 for a metal's p."}, "notes": ["Our DFT code projects the states on free atoms' orbitals, made orthogonal by Löwdin's method, and our own script averages over energy, so counts and shares are approximate.", "A shell's centre is the mean energy of the middle 80% of its filled states, over all its element's atoms, and its marks are the means around their 10% and 90% points. Its count includes its share of the bonds, so a formally empty shell has one too.", "In our tests against measurement (in arXiv:1505.05245 and arXiv:2007.11150), r²SCAN put the d states of Zn and Cd 1.6 to 3.2 eV too high.", "Energies are from the Fermi level, and states are counted down to −12 eV, or −17 for Zn 3d. A shell may have gaps between its marks, so its centre is a mean and needn't be a level. Weight in a distant band can pull a mark far out, and the centre too.", "Densities of states are of both spins, and are converged to about 5%, except beside narrow peaks and in dips. Those at the Fermi level are averaged over about 0.1 eV, so beside a steep edge they take in its tail."], "caution": "Some of these results are doubtful; see the notes after them.", "structure": {"cell": {"a": 4.745, "b": 5.693, "c": 6.175, "alpha": 83.82, "beta": 83.65, "gamma": 85.89}, "sites": [["Ni", "1a", 0, 0, 0], ["Pd", "2i", 0.2525, 0.8944, 0.5896], ["Zn", "1h", 0.5, 0.5, 0.5], ["Zn", "2i", 0.0049, 0.3149, 0.6769], ["Zn", "2i", 0.2411, 0.2381, 0.2499], ["Zn", "2i", 0.2488, 0.5916, 0.9259], ["Zn", "2i", 0.4921, 0.1582, 0.8337]], "relaxed_in": "r²SCAN", "starting_structure": "a calculated one from the Alexandria database"}, "values": {"filled_shells": {"Ni 3d": {"electrons_per_atom": 9.1, "centre_eV": -1.61, "lower_mark_eV": -3.0, "upper_mark_eV": -0.8}, "Pd 4d": {"electrons_per_atom": 9.6, "centre_eV": -3.43, "lower_mark_eV": -5.5, "upper_mark_eV": -1.8}, "Zn 3d": {"electrons_per_atom": 10.0, "centre_eV": -7.79, "lower_mark_eV": -8.4, "upper_mark_eV": -7.2}}, "states_at_the_fermi_level_per_eV_per_atom": 0.28, "mean_states_per_eV_per_atom_in_ranges_from_the_fermi_level": {"−1.5 to 0 eV": 0.54, "−0.3 to 0 eV": 0.29, "0 to 0.3 eV": 0.29, "0 to 1.5 eV": 0.24}, "shares_at_the_fermi_level_percent": {"Ni 3d": 16, "Pd 4d": 10, "Zn 3d": 2, "the rest": 73}, "states_at_the_fermi_level_per_eV_per_atom_of_its_element": {"Ni 3d": 0.54, "Pd 4d": 0.16, "Zn 3d": 0.006}}, "ground_state": {"method": "r²SCAN", "program": "our DFT code", "energy_above_hull_meV_per_atom": 92, "magnetic_order": "none"}, "notes_on_the_results": {"notes": ["Within 1.5 eV of the Fermi level the density of states, per eV and atom and averaged over about 0.1 eV, is highest (1.12) at −1.40 eV. It stays above half of that from −2.28 to −0.93 eV, which reaches beyond those 1.5 eV. Within 1.5 eV of the Fermi level it is lowest (0.21) at +1.20 eV.", "The rest of the states lies in shells that aren't named, such as most elements' outer s, or in no orbital, as between the atoms. At the Fermi level it is so large that the named shells are a poor description. Most metals' empty p shells aren't projected on, so their neighbours' counts and shares take in part of that weight.", "The remaining notes are on the crystal's structure and ground state.", "Started from a learned potential's guess instead, DFT relaxes the crystal into another form, with space group P-1 and 13.56 Å³ per atom, which is 31 meV per atom lower, and which the energy above the hull doesn't count."]}, "run_times": {"this_property": ["Our DFT code, r²SCAN single point with density of states (12 atoms, 336 k-points, 1,848-point k-mesh for the density of states): 55 s on 16 vCPUs (AMD EPYC)."]}}